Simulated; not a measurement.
{"film": "amorphous In–Ga–Zn oxide (In:Ga:Zn = 4:2:3)", "defect": "an oxygen vacancy", "method": "Plane-wave PAW DFT in VASP 6.6.1, with the potentials In_d, Ga_d_GW, Zn, O and H, at 450 eV, in a periodic amorphous cell of about 72 metal atoms, made self-consistent at the one k-point (¼, ¼, ¼). Each run begins with a rough one in PBEsol, which in a charged cell gives a BRMIX warning, as it starts from neutral atoms. Every run is a single point at a structure that r²SCAN relaxed in our DFT code, in a cell that a learned potential had quenched. A defect's structure is a minimum from a search about one site. It needn't be the lowest there, nor its charge the stable one. The cell has one defect for about 100 O, and a uniform background cancels any charge. Its O are matched to the perfect film's by the least movement, which also names any vacant site, and a distance from the defect is from the nearest of that site and its H. r²SCAN and LAK are meta-GGAs, and HSE06 is a screened hybrid. A shift is a core electron's binding energy, as XPS sees it, less its element's mean in the perfect cell. An initial-state shift has no hole, and is that of the depth of r²SCAN's 1s level, for the metals too. A shift with the hole comes from the cost in total energy of taking an electron from one atom's O 1s, In 3d, Ga 2p or Zn 2p shell and out of the cell, while the valence electrons relax, without spin, and the atoms and the other core electrons are held. That cost less the 1s level's depth is set against its mean over eight O, or two atoms of that metal, drawn at random from the perfect cell, and the difference is added to the initial-state shift. A defect's cell is aligned with the perfect one on the levels of the half of the atoms that lie furthest from the defect. The atoms described are any hydroxyl's O, the nearest metal to any H on metal and, where electrons are trapped, the nearby metal or pair of metals whose spheres gain most s electrons in r²SCAN. Beside an H, those must also match the metals that hold the electrons in our DFT code. If that leaves no O or no metal, the most changed one is added, which is that within 4 Å whose 1s level the defect moves most, up or down. In, Ga and Zn count as bonded to O within 2.65, 2.35 and 2.5 Å, and to H within 2.45, 2.2 and 2.25, and H to O within 1.3. Sites with no such form, which can be most of them, give no value. Two sites that lead to one form count once, and a quantity is over those that have it in all its methods.", "film's_making": "The film is modelled by 6 cubic, periodic and stoichiometric cells of 168 atoms, with no surface and no hydrogen of their own. A learned potential cooled each from a melt, at 10 K/ps from 1,900 to 700 K, at no pressure. 2 more of this film's cells were dropped for beginning to crystallise. r²SCAN relaxed the cells to zero pressure, though a cube keeps a shear stress of about 1 GPa, and aged them: it put a vacancy (neutral, and +2) or a proton at each O, or a hydride beside each metal atom, relaxed, undid that and relaxed again, and kept any form that was over 0.04 eV lower with no O–O or metal–metal bond. A wider search can still find lower ones. A sputtered or ALD film isn't made so, and its structure may differ.", "known_errors": "An initial-state shift can have the wrong sign beside a defect: in our first 450 or so defects, r²SCAN's hole added 0.4 to 1.0 eV at a hydroxyl, and took 0.3 to 1.0 eV from a metal with trapped electrons, 0.2 ± 0.1 from a hydride's metal and 0.1 ± 0.2 from an O beside a vacancy. Beside a charged defect that was alone, with no free carriers, the shifts would be roughly 0.2 eV higher for each positive charge and lower for each negative one, which can be 100% of them, and that isn't added. The few drawn atoms leave the zero of the shifts with a hole unsure by about 0.04 eV, or 8% of a shift of 0.5 eV. In five defects' cells, a cutoff of 600 eV or four k-points moved r²SCAN's shifts by at most 0.01 eV, or 2% of their mean size. Between gases, such shifts were within about 5% of those of PySCF with all electrons, though each metal had only two or three gases. No larger cell was tried, and no second code has repeated a film.", "lab_check": "Against hydroxyls' measured O 1s shifts in eight crystalline hydroxides and oxyhydroxides, r²SCAN's were 14% (0.16 eV) off on average, mostly too small, which passes our bar of 25%. LAK's and HSE06's were 12% off. In amorphous InGaZnO₄, ZnGa₂O₄ and ZnAl₂O₄, seven separations of O 1s from a metal's line, less the same in that metal's own oxide, were 92% (0.23 eV) off in r²SCAN, which misses that bar, though the sources themselves scatter by 0.1 to 0.3 eV. The shifts of metal–metal bonds in GaSe and InSe had the right sign and were 33% too small, but are too few for a test. No shift at a vacancy or a hydride was checked.", "summary_of": "XPS shifts", "density_g/cm³": 6.04, "cells": 6, "the Ga 2p shift of a metal with a share of the trapped electrons at charge 0, with the hole, in eV": {"values": 11, "how_many_of_those_are_of_a_form_that": {"is shallow in r²SCAN, and may ionise in a larger cell": 2}, "mean": {"r²SCAN": -0.35, "LAK": -0.37, "HSE06": -0.39}, "standard_deviation": {"r²SCAN": 0.22, "LAK": 0.22, "HSE06": 0.25}, "most": {"r²SCAN": -0.05, "LAK": -0.07, "HSE06": -0.03}}, "the In 3d shift of a metal with a share of the trapped electrons at charge 0, with the hole, in eV": {"values": 24, "how_many_of_those_are_of_a_form_that": {"is shallow in r²SCAN, and may ionise in a larger cell": 6, "leaves a lasting rearrangement of the film": 1}, "standard_deviation": {"r²SCAN": 0.24, "LAK": 0.25, "HSE06": 0.27}, "least": {"r²SCAN": -0.87, "HSE06": -1.06}, "most": {"r²SCAN": 0.09, "LAK": 0.06, "HSE06": 0.08}, "mean_by_the_atom's_neighbours,_or_for_a_hydroxyl's_H_by_its_O's": {"3 O (4 values)": {"r²SCAN": -0.2, "LAK": -0.22, "HSE06": -0.24}, "5 O (7 values)": {"LAK": -0.41, "HSE06": -0.45}}}, "the In 3d shift of the most changed metal within 4 Å at charge +2, with the hole, in eV": {"values": 11, "how_many_of_those_are_of_a_form_that": {"leaves a lasting rearrangement of the film": 3, "lies over another that a wider search found at its site": 1}, "mean": {"r²SCAN": 0.49, "LAK": 0.49, "HSE06": 0.55}, "standard_deviation": {"r²SCAN": 0.22, "LAK": 0.23, "HSE06": 0.24}, "least": {"r²SCAN": -0.07, "LAK": -0.1, "HSE06": -0.07}, "most": {"r²SCAN": 0.69, "HSE06": 0.78}, "mean_by_the_atom's_neighbours,_or_for_a_hydroxyl's_H_by_its_O's": {"4 O (4 values)": {"r²SCAN": 0.63, "LAK": 0.63}, "5 O (7 values)": {"r²SCAN": 0.4, "LAK": 0.4, "HSE06": 0.45}}}, "the O 1s shift of the most changed O within 4 Å at charge +2, with the hole, in eV": {"values": 24, "how_many_of_those_are_of_a_form_that": {"relaxes to another structure in HSE06": 3, "leaves a lasting rearrangement of the film": 4, "lies over another that a wider search found at its site": 2}, "mean": {"r²SCAN": 0.43, "LAK": 0.45, "HSE06": 0.46}, "standard_deviation": {"r²SCAN": 0.56, "LAK": 0.57, "HSE06": 0.58}, "least": {"r²SCAN": -0.97, "LAK": -1.02, "HSE06": -1.03}, "most": {"r²SCAN": 1.48, "LAK": 1.52, "HSE06": 1.54}, "mean_by_the_atom's_neighbours,_or_for_a_hydroxyl's_H_by_its_O's": {"In2GaZn (5 values)": {"r²SCAN": 0.67, "LAK": 0.67, "HSE06": 0.71}, "In3 (3 values)": {"r²SCAN": -0.03, "LAK": 0.0, "HSE06": 0.01}, "In3Zn (3 values)": {"r²SCAN": 0.13, "LAK": 0.14, "HSE06": 0.15}}}, "the O 1s shift of the most changed O within 4 Å at charge 0, with the hole, in eV": {"values": 23, "how_many_of_those_are_of_a_form_that": {"is shallow in r²SCAN, and may ionise in a larger cell": 5, "leaves a lasting rearrangement of the film": 1}, "mean": {"r²SCAN": -0.21, "LAK": -0.23, "HSE06": -0.23}, "standard_deviation": {"r²SCAN": 0.33, "HSE06": 0.35}, "mean_by_the_atom's_neighbours,_or_for_a_hydroxyl's_H_by_its_O's": {"In2GaZn (3 values)": {"r²SCAN": -0.18, "LAK": -0.21, "HSE06": -0.22}, "In3Zn (4 values)": {"r²SCAN": -0.13, "LAK": -0.15, "HSE06": -0.14}, "InGaZn (4 values)": {"r²SCAN": -0.43, "LAK": -0.47, "HSE06": -0.48}}}, "the Zn 2p shift of the most changed metal within 4 Å at charge +2, with the hole, in eV": {"values": 11, "how_many_of_those_are_of_a_form_that": {"relaxes to another structure in HSE06": 2, "leaves a lasting rearrangement of the film": 1}, "mean": {"r²SCAN": 0.48, "LAK": 0.49, "HSE06": 0.5}, "standard_deviation": {"r²SCAN": 0.37, "LAK": 0.39, "HSE06": 0.39}, "least": {"r²SCAN": -0.22, "LAK": -0.23, "HSE06": -0.24}, "most": {"r²SCAN": 1.1, "LAK": 1.15, "HSE06": 1.15}, "mean_by_the_atom's_neighbours,_or_for_a_hydroxyl's_H_by_its_O's": {"3 O (3 values)": {"r²SCAN": 0.61, "LAK": 0.6, "HSE06": 0.64}, "4 O (8 values)": {"r²SCAN": 0.43, "LAK": 0.44, "HSE06": 0.45}}}, "the change from the perfect film in the mean initial-state shift of the O within 4 Å of the defect at charge +2, in eV": {"values": 24, "how_many_of_those_are_of_a_form_that": {"relaxes to another structure in HSE06": 3, "leaves a lasting rearrangement of the film": 4, "lies over another that a wider search found at its site": 2}, "mean": {"r²SCAN": 0.18}, "standard_deviation": {"r²SCAN": 0.11}, "least": {"r²SCAN": -0.04}, "most": {"r²SCAN": 0.37}}, "the change from the perfect film in the mean initial-state shift of the O within 4 Å of the defect at charge 0, in eV": {"values": 23, "how_many_of_those_are_of_a_form_that": {"is shallow in r²SCAN, and may ionise in a larger cell": 5, "leaves a lasting rearrangement of the film": 1}, "mean": {"r²SCAN": 0.03}, "standard_deviation": {"r²SCAN": 0.08}, "most": {"r²SCAN": 0.2}}, "the change from the perfect film in the number of the cell's O with an initial-state shift of over +0.8 eV at charge +2": {"values": 24, "how_many_of_those_are_of_a_form_that": {"relaxes to another structure in HSE06": 3, "leaves a lasting rearrangement of the film": 4, "lies over another that a wider search found at its site": 2}, "mean": {"r²SCAN": 0.92}, "standard_deviation": {"r²SCAN": 0.97}, "least": {"r²SCAN": 0.0}, "most": {"r²SCAN": 4.0}}, "the change from the perfect film in the number of the cell's O with an initial-state shift of over +0.8 eV at charge 0": {"values": 23, "how_many_of_those_are_of_a_form_that": {"is shallow in r²SCAN, and may ionise in a larger cell": 5, "leaves a lasting rearrangement of the film": 1}, "mean": {"r²SCAN": -0.35}, "least": {"r²SCAN": -2.0}, "most": {"r²SCAN": 1.0}}}